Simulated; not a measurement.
{"subject": "A step of wet etching: the Si–C bond of Si(CH₂SiH₃)₂(OH)–CH₂SiH₃, attacked in water by HF₂⁻, with 3 further water molecules", "context": "The cluster is a free molecule that stands for one site of SiC or SiCO, with no lattice to hold it. The etchant is met in buffered and dilute HF. Clusters and etchants are crossed systematically, so this needn't be a workable etch, and one step's rate isn't a film's etch rate.", "cluster_smiles": "O[Si:1](C[SiH3])(C[SiH3])[CH2:2][SiH3]", "etchant_smiles": "[F-:3].F", "numbered_atoms": "1 is the centre, 2 leaves it, and 3 or an atom like it attacks. Protons on N, O, S and halogens are free to move, so the names are of the starting forms.", "total_charge": -1, "method": {"search": "A learned potential (OrbMol-v2), with a correction for the solvent that we fitted to DFT, searched at random for the complexes, intermediates and saddles, with protons passing directly or by way of the other molecules. It kept only paths on which the named etchant breaks the named bond, though a water may bind the centre too, and which leave the cluster's other bonds whole. So an attack by another of the molecules, on another bond or on a capping group may be faster. Most of that search ran on a quicker network that we taught to copy the potential, which then refined the lowest. All structures are closed shells, so no path by way of radicals, or of the solid's own electrons and holes, was searched.", "structures_and_vibrations": "B3LYP-D4 in PySCF, in a C-PCM continuum of water with SMD's radii (but at least 2 Å for metals), then converged the lowest candidates, followed each saddle downhill to both its ends by relaxations in short steps, and gave the vibrations, by differences of its forces. Its basis is def2-SVP on H to F, and def2-TZVP on heavier atoms without the main groups' f functions, with diffuse functions on N, chalcogens and halogens. Every structure, vibration and energy here is from DFT or beyond. ", "energies": "Final energies are single points by PySCF, in the def2-TZVPD basis with density fitting, in SMD's continuum of water at 25 °C, with SMD18's radii for Br and I and at least 2 Å for each metal. Elements past Kr have def2's scalar-relativistic core potentials, and there is no other relativity, no spin–orbit coupling and no counterpoise correction. The second continuum is C-PCM, with 1.2 times the van der Waals radii (1.32 Å for H, and at least 2.4 Å for metals) and no surface tensions. The values in a vacuum are on the same structures. There most ions with two or more negative charges don't bind their last electrons, which only the basis holds in. CCSD(T) is a composite estimate of its basis limit in a vacuum, with ωB97M-V's solvation energy added: Hartree–Fock in quadruple zeta, MP2's correlation extrapolated from triple and quadruple zeta (both by PySCF), and Psi4's DLPNO-CCSD(T) less its local MP2 in triple zeta, with its normal cut-offs, but for a tight one on pairs and looser ones on triples. The bases are jun-cc-pV(n+d)Z for H, B to F and Al to Cl, cc-pwCVnZ for the d block, and aug-cc-pwCVnZ less its highest diffuse shell for the heavier p block, with core potentials from Cu on. The d block's outer cores and the heavier p block's d shells are correlated, and other cores are frozen. On 14 small reactions of ours, the local approximation was 0.014 eV (0.6% of their mean size) from canonical CCSD(T) on average, and at most 0.04 eV (3%), and bound every complex a little too weakly.", "charges_and_bond_orders": "Charges, Wiberg's bond orders (both in intrinsic atomic orbitals) and frontier levels are ωB97M-V's in SMD. Atoms are numbered by their lines in that point's own structure, and angles are in degrees.", "free_energies": "A free energy adds to each method's energy the zero-point and thermal terms of a rigid rotor and harmonic oscillator, with Grimme's free-rotor entropy for soft modes, at 1 mol/L. Each state is the lowest arrangement that was found for it, with no symmetry number or entropy of conformers, so values are for one bond. Changes of conformer and of hydrogen bonds, the moves of protons away from an intermediate's centre or within the reactants' and products' complexes, and a metal's uptake of water are all taken to be fast.", "barriers_and_rates": "The barrier is the largest rise in free energy along the path, from the separate reactants, their complex, or any intermediate that is reached before that rise's top. B3LYP-D4, with estimated thermal terms, judges which minima off the path are so reached. But where such a minimum seemed deep enough to raise the barrier, and its way in lay within about 30 kJ/mol of that top, ωB97M-V at 25 °C settles it for all methods. Every method's barrier is along the path that is lowest by ωB97M-V, which needn't be its own lowest. Rates are Eyring's, with no tunnelling or recrossing. The continuum is that of pure water at 25 °C at every temperature, which is a rough stand-in for a hot or concentrated bath, and its own entropy is counted in the energy. Bringing molecules together costs a gas's entropy here, so a barrier from the separate reactants probably grows too fast with temperature, by roughly 15 kJ/mol in 100 K, and these rates give no reliable activation energy."}, "known_errors": "These calculations missed their check against measurements, in every method. On 31 measured rates of molecules in water, ωB97M-V's barriers are 13 kJ/mol (17%) off on average, which is over a hundredfold in rate. It orders 49 of 53 clearly different pairs of molecules' rates rightly, but its differences are about as far off as the measured ones are large. Against 19 etch rates of Si, Ge and their compounds, each taken as one site's barrier, it's 27 kJ/mol (30%) off, and orders only 16 of 21 clear pairs rightly, so it doesn't predict selectivities. Its 22 activation energies are 30 kJ/mol (51%) too low on average. No molecule tested an oxidation, fluoride's attack on Si, or any bond of Si or Ge but Si–O, and nothing tested HfO₂, ZrO₂, a low-k film or any III–V compound but AlN. In our own tests, three new searches in place of the one, with an earlier and less thorough way of following them up, moved 102 barriers by 4 kJ/mol (6%) on average, 13 of them by over 10, and by at most 26. Converging and vibrating the structures again in a triple-zeta basis on every atom moved 21 smaller cases' barriers by 1.2 kJ/mol (1.4%) on average, and by at most 4. The forces leave out the grid's response. Adding it, on a finer grid, moved 34 structures' free energies by 0.3 kJ/mol on average (0.4% of a typical barrier), and by at most 3.", "separate_reactants": {"about": "The zero of every level is the cluster alone at 1 mol/L, and the etchant together with its waters at 1 mol/L, each in the continuum. The etchant's waters are arranged as in a further search, for forms with fewer hydrogen bonds, whose softer vibrations lower the free energy. ", "cluster": {"centre": "Si2", "centre's_charge": 1.58, "centre's_neighbours": [{"atoms": "Si2–C7", "group": "CH₂(Si), which leaves", "length_ang": 1.87, "bond_order": 0.8, "charge": -1.1}, {"atoms": "Si2–O1", "group": "OH", "length_ang": 1.674, "bond_order": 0.75, "charge": -0.9, "hydrogen_bonds_accepted": 0, "angle_from_the_leaving_atom": 110}, {"atoms": "Si2–C3", "group": "CH₂(Si)", "length_ang": 1.864, "bond_order": 0.82, "charge": -1.09, "angle_from_the_leaving_atom": 111}, {"atoms": "Si2–C5", "group": "CH₂(Si)", "length_ang": 1.869, "bond_order": 0.8, "charge": -1.11, "angle_from_the_leaving_atom": 110}], "highest_filled_eV": -10.087, "lowest_empty_eV": 0.95}, "etchant_with_its_waters": {"molecules": "HF₂⁻ + 3 H₂O", "highest_filled_eV": -11.33, "imaginary_modes_counted_as_real_per_cm": ["52i"]}}, "mechanism": "associative: the centre takes a new group, and the bond breaks afterwards", "lowest_path_found": [{"point": "the reactants' complex", "molecules": "Si₄C₃H₁₆O + HF₂⁻ + 3 H₂O", "free_energy_at_25_C_kJ_per_mol": {"ωB97M-V": 28.0, "PBE0-D3(BJ)": 25.0, "r²SCAN-D4": 19.9, "LC-ωPBE-D3(BJ)": 31.6, "ωB97M-V in C-PCM": 27.4}, "energy_without_thermal_terms_by_ωB97M-V_kJ_per_mol": -42.1, "centre": "Si2", "centre's_charge": 1.57, "centre's_neighbours": [{"atoms": "Si2–C7", "group": "CH₂(Si), which leaves", "length_ang": 1.867, "bond_order": 0.81, "charge": -1.1}, {"atoms": "Si2–O1", "group": "OH", "length_ang": 1.675, "bond_order": 0.72, "charge": -0.86, "hydrogen_bonds_accepted": 2, "angle_from_the_leaving_atom": 109}, {"atoms": "Si2–C3", "group": "CH₂(Si)", "length_ang": 1.868, "bond_order": 0.81, "charge": -1.1, "angle_from_the_leaving_atom": 110}, {"atoms": "Si2–C5", "group": "CH₂(Si)", "length_ang": 1.863, "bond_order": 0.82, "charge": -1.1, "angle_from_the_leaving_atom": 112}]}, {"point": "saddle 1", "what": "Between the two ends of its descents, Si2–F9 forms.", "unstable_mode_per_cm": "41i", "that_mode_mostly_changes": ["Si2–F9"], "free_energy_at_25_C_kJ_per_mol": {"ωB97M-V": 85.2, "PBE0-D3(BJ)": 92.5, "r²SCAN-D4": 83.6, "LC-ωPBE-D3(BJ)": 94.9, "ωB97M-V in C-PCM": 84.4}, "energy_without_thermal_terms_by_ωB97M-V_kJ_per_mol": 8.1, "centre": "Si2", "centre's_charge": 1.55, "centre's_neighbours": [{"atoms": "Si2–C7", "group": "CH₂(Si), which leaves", "length_ang": 1.871, "bond_order": 0.81, "charge": -1.08}, {"atoms": "Si2–O1", "group": "OH", "length_ang": 1.752, "bond_order": 0.59, "charge": -0.83, "hydrogen_bonds_accepted": 1, "angle_from_the_leaving_atom": 102}, {"atoms": "Si2–C3", "group": "CH₂(Si)", "length_ang": 1.865, "bond_order": 0.83, "charge": -1.07, "angle_from_the_leaving_atom": 115}, {"atoms": "Si2–C5", "group": "CH₂(Si)", "length_ang": 1.872, "bond_order": 0.82, "charge": -1.08, "angle_from_the_leaving_atom": 117}, {"atoms": "Si2–F9", "group": "F", "length_ang": 2.493, "bond_order": 0.11, "charge": -0.67, "hydrogen_bonds_accepted": 2, "angle_from_the_leaving_atom": 82}], "other_imaginary_modes_counted_as_real_per_cm": ["17i"]}, {"point": "intermediate 1", "what": "an adduct", "molecules": "Si₄C₃H₁₆OF⁻ + HF + 3 H₂O", "free_energy_at_25_C_kJ_per_mol": {"ωB97M-V": 67.5, "PBE0-D3(BJ)": 76.4, "r²SCAN-D4": 66.3, "LC-ωPBE-D3(BJ)": 77.4, "ωB97M-V in C-PCM": 65.7}, "energy_without_thermal_terms_by_ωB97M-V_kJ_per_mol": -5.5, "centre": "Si2", "centre's_charge": 1.54, "centre's_neighbours": [{"atoms": "Si2–C7", "group": "CH₂(Si), which leaves", "length_ang": 1.888, "bond_order": 0.8, "charge": -1.07}, {"atoms": "Si2–O1", "group": "OH", "length_ang": 1.868, "bond_order": 0.46, "charge": -0.82, "hydrogen_bonds_accepted": 1, "angle_from_the_leaving_atom": 94}, {"atoms": "Si2–C3", "group": "CH₂(Si)", "length_ang": 1.888, "bond_order": 0.81, "charge": -1.07, "angle_from_the_leaving_atom": 118}, {"atoms": "Si2–C5", "group": "CH₂(Si)", "length_ang": 1.892, "bond_order": 0.8, "charge": -1.07, "angle_from_the_leaving_atom": 120}, {"atoms": "Si2–F9", "group": "F", "length_ang": 1.907, "bond_order": 0.33, "charge": -0.61, "hydrogen_bonds_accepted": 2, "angle_from_the_leaving_atom": 88}], "imaginary_modes_counted_as_real_per_cm": ["5i"]}, {"point": "saddle 2", "what": "Between the two ends of its descents, Si2–C7 breaks and H14 moves from O1 to C7.", "unstable_mode_per_cm": "290i", "that_mode_mostly_changes": ["C7–H14", "Si2–C7"], "free_energy_at_25_C_kJ_per_mol": {"ωB97M-V": 164.6, "PBE0-D3(BJ)": 163.3, "r²SCAN-D4": 154.2, "LC-ωPBE-D3(BJ)": 182.0, "ωB97M-V in C-PCM": 152.9}, "energy_without_thermal_terms_by_ωB97M-V_kJ_per_mol": 96.8, "centre": "Si2", "centre's_charge": 1.71, "centre's_neighbours": [{"atoms": "Si2–C7", "group": "CH₂(Si), which leaves", "length_ang": 2.7, "bond_order": 0.18, "charge": -1.2}, {"atoms": "Si2–O1", "group": "OH", "length_ang": 1.683, "bond_order": 0.69, "charge": -0.87, "hydrogen_bonds_accepted": 2, "angle_from_the_leaving_atom": 73}, {"atoms": "Si2–C3", "group": "CH₂(Si)", "length_ang": 1.865, "bond_order": 0.8, "charge": -1.09, "angle_from_the_leaving_atom": 87}, {"atoms": "Si2–C5", "group": "CH₂(Si)", "length_ang": 1.864, "bond_order": 0.8, "charge": -1.1, "angle_from_the_leaving_atom": 85}, {"atoms": "Si2–F9", "group": "F", "length_ang": 1.675, "bond_order": 0.55, "charge": -0.62, "hydrogen_bonds_accepted": 0, "angle_from_the_leaving_atom": 169}], "other_changing_bonds": [{"atoms": "C7–H14", "length_ang": 1.844, "bond_order": 0.14}]}, {"point": "the products' complex", "molecules": "Si₃C₂H₁₁OF + SiCH₆ + F⁻ + 3 H₂O", "free_energy_at_25_C_kJ_per_mol": {"ωB97M-V": -68.2, "PBE0-D3(BJ)": -59.0, "r²SCAN-D4": -74.6, "LC-ωPBE-D3(BJ)": -56.0, "ωB97M-V in C-PCM": -66.6}, "energy_without_thermal_terms_by_ωB97M-V_kJ_per_mol": -137.6, "centre": "Si2", "centre's_charge": 1.77, "centre's_neighbours": [{"atoms": "Si2–C7", "group": "CH₃(Si), which leaves", "length_ang": 4.393, "bond_order": 0, "charge": -0.87}, {"atoms": "Si2–O1", "group": "OH", "length_ang": 1.63, "bond_order": 0.81, "charge": -0.91, "hydrogen_bonds_accepted": 1}, {"atoms": "Si2–C3", "group": "CH₂(Si)", "length_ang": 1.85, "bond_order": 0.8, "charge": -1.12}, {"atoms": "Si2–C5", "group": "CH₂(Si)", "length_ang": 1.853, "bond_order": 0.8, "charge": -1.12}, {"atoms": "Si2–F9", "group": "F", "length_ang": 1.641, "bond_order": 0.6, "charge": -0.6, "hydrogen_bonds_accepted": 0}]}], "barrier": {"at_25_C_kJ_per_mol": {"ωB97M-V": 164.6, "PBE0-D3(BJ)": 163.3, "r²SCAN-D4": 154.2, "LC-ωPBE-D3(BJ)": 182.0, "ωB97M-V in C-PCM": 152.9}, "range_over_the_methods_kJ_per_mol": 29.1, "that_range_as_percent_of_ωB97M-V's_barrier": 18, "by_ωB97M-V_it_runs": "from the separate reactants to saddle 2", "its_parts_by_ωB97M-V_kJ_per_mol": {"energy_in_a_vacuum": 3.9, "the_continuum": 92.8, "zero_point_energy": 6.5, "thermal_enthalpy": -5.2, "minus_T_times_entropy": 66.5}, "the_same_rise_by_the_structures'_B3LYP-D4_kJ_per_mol": 182.1}, "rates": [{"celsius": 25, "barrier_by_ωB97M-V_kJ_per_mol": 164.6, "log10_of_the_rate_per_second_with_1_mol_per_L_of_etchant": {"ωB97M-V": -16.0, "PBE0-D3(BJ)": -15.8, "r²SCAN-D4": -14.2, "LC-ωPBE-D3(BJ)": -19.1, "ωB97M-V in C-PCM": -14.0}, "log10_of_the_dilute_rate_constant_from_the_separate_reactants_by_ωB97M-V_L_per_mol_s": -16.0}, {"celsius": 80, "barrier_by_ωB97M-V_kJ_per_mol": 176.6, "log10_of_the_rate_per_second_with_1_mol_per_L_of_etchant": {"ωB97M-V": -13.3, "PBE0-D3(BJ)": -13.1, "r²SCAN-D4": -11.7, "LC-ωPBE-D3(BJ)": -15.8, "ωB97M-V in C-PCM": -11.5}}], "another_path": {"mechanism": "dissociative: the bond breaks before the new group binds", "points": ["the reactants' complex", {"point": "saddle 3", "what": "Between the two ends of its descents, Si2–C7 breaks and H30 moves from O1 to C7.", "unstable_mode_per_cm": "866i", "that_mode_mostly_changes": ["C7–H30"], "free_energy_at_25_C_kJ_per_mol": {"ωB97M-V": 179.6, "PBE0-D3(BJ)": 173.7, "r²SCAN-D4": 157.8, "LC-ωPBE-D3(BJ)": 183.3, "ωB97M-V in C-PCM": 184.7}, "energy_without_thermal_terms_by_ωB97M-V_kJ_per_mol": 112.9, "centre": "Si2", "centre's_charge": 1.62, "centre's_neighbours": [{"atoms": "Si2–C7", "group": "CH₃(Si), which leaves", "length_ang": 1.981, "bond_order": 0.54, "charge": -1.09}, {"atoms": "Si2–O1", "group": "OH", "length_ang": 1.623, "bond_order": 0.85, "charge": -0.92, "hydrogen_bonds_accepted": 1, "angle_from_the_leaving_atom": 109}, {"atoms": "Si2–C3", "group": "CH₂(Si)", "length_ang": 1.861, "bond_order": 0.82, "charge": -1.1, "angle_from_the_leaving_atom": 102}, {"atoms": "Si2–C5", "group": "CH₂(Si)", "length_ang": 1.855, "bond_order": 0.83, "charge": -1.1, "angle_from_the_leaving_atom": 108}], "other_changing_bonds": [{"atoms": "C7–H30", "length_ang": 1.318, "bond_order": 0.46}]}, {"point": "intermediate 2", "what": "an intermediate with the bond broken and nothing in its place", "molecules": "Si₃C₂H₁₀O + SiCH₆ + HF₂⁻ + 3 H₂O", "free_energy_at_25_C_kJ_per_mol": {"ωB97M-V": 139.7, "PBE0-D3(BJ)": 137.3, "r²SCAN-D4": 121.8, "LC-ωPBE-D3(BJ)": 153.1, "ωB97M-V in C-PCM": 144.4}, "energy_without_thermal_terms_by_ωB97M-V_kJ_per_mol": 71.1, "centre": "Si2", "centre's_charge": 1.6, "centre's_neighbours": [{"atoms": "Si2–C7", "group": "CH₃(Si), which leaves", "length_ang": 3.955, "bond_order": 0, "charge": -0.89}, {"atoms": "Si2–O1", "group": "O", "length_ang": 1.56, "bond_order": 1.16, "charge": -0.99, "hydrogen_bonds_accepted": 3, "angle_from_the_leaving_atom": 66}, {"atoms": "Si2–C3", "group": "CH₂(Si)", "length_ang": 1.842, "bond_order": 0.84, "charge": -1.12, "angle_from_the_leaving_atom": 102}, {"atoms": "Si2–C5", "group": "CH₂(Si)", "length_ang": 1.84, "bond_order": 0.85, "charge": -1.11, "angle_from_the_leaving_atom": 123}]}, {"point": "held point 1", "what": "No lower saddle was found for this part, in which Si2–F9 forms. In its place this is the structure relaxed with Si2–F9 held apart, from which DFT falls to the bonded side when it's let go.", "force_left_on_that_bond_eV_per_ang": 0.08, "free_energy_at_25_C_kJ_per_mol": {"ωB97M-V": 143.9, "PBE0-D3(BJ)": 143.7, "r²SCAN-D4": 129.0, "LC-ωPBE-D3(BJ)": 156.3, "ωB97M-V in C-PCM": 148.6}, "energy_without_thermal_terms_by_ωB97M-V_kJ_per_mol": 77.2, "centre": "Si2", "centre's_charge": 1.59, "centre's_neighbours": [{"atoms": "Si2–C7", "group": "CH₃(Si), which leaves", "length_ang": 3.983, "bond_order": 0, "charge": -0.88}, {"atoms": "Si2–O1", "group": "O", "length_ang": 1.553, "bond_order": 1.23, "charge": -1.04, "hydrogen_bonds_accepted": 1, "angle_from_the_leaving_atom": 63}, {"atoms": "Si2–C3", "group": "CH₂(Si)", "length_ang": 1.845, "bond_order": 0.84, "charge": -1.11, "angle_from_the_leaving_atom": 123}, {"atoms": "Si2–C5", "group": "CH₂(Si)", "length_ang": 1.844, "bond_order": 0.82, "charge": -1.12, "angle_from_the_leaving_atom": 99}, {"atoms": "Si2–F9", "group": "F", "length_ang": 3.277, "bond_order": 0, "charge": -0.64, "hydrogen_bonds_accepted": 2, "angle_from_the_leaving_atom": 151}]}, "the products' complex"], "barrier_at_25_C_kJ_per_mol": {"ωB97M-V": 179.6, "PBE0-D3(BJ)": 173.7, "r²SCAN-D4": 157.8, "LC-ωPBE-D3(BJ)": 183.3, "ωB97M-V in C-PCM": 184.7}}, "net_reaction": {"about": "That bond's reaction with the neutral reagent, between separate molecules in the continuum with no explicit water, each at 1 mol/L but for water, which is pure. Against eight measured equilibria, ωB97M-V's net reactions are 28 kJ/mol (109%) too favourable for the four in which HF replaces a borate's OH, and 6 (47%) off on average for the rest. Against the NBS tables (Wagman et al., J. Phys. Chem. Ref. Data 11, Suppl. 2, 1982), ωB97M-V in SMD hydrates a lone HF 14 kJ/mol (43%) too weakly, and a water 4 kJ/mol (16%) too strongly, which by itself makes the side with HF too high.", "smiles": "F + O[Si](C[SiH3])(C[SiH3])C[SiH3] >> C[SiH3] + O[Si](F)(C[SiH3])C[SiH3]", "free_energy_at_25_C_kJ_per_mol": {"ωB97M-V": -137.7, "PBE0-D3(BJ)": -127.5, "r²SCAN-D4": -143.9, "LC-ωPBE-D3(BJ)": -126.8, "CCSD(T)": -136.3, "ωB97M-V in C-PCM": -142.0}, "energy_without_thermal_terms_by_ωB97M-V_kJ_per_mol": -129.4}, "other_saddles_or_held_points": {"about": "These are the structures' own B3LYP-D4 energies, with no thermal terms, above the reactants' complex. None is on the paths above.", "list": [{"between": ["the reactants' complex", "an intermediate with the bond whole"], "is_a_saddle": true, "energy_kJ_per_mol": 153.2, "changing_bonds_ang": ["C–H 1.31"]}, {"between": ["the reactants' complex", "the products' complex"], "is_a_saddle": true, "energy_kJ_per_mol": 165.2, "changing_bonds_ang": ["Si–C 2.81", "C–H 1.83", "F–H 1.03", "O–H 1.37"]}]}, "starts_in_the_search": 8574, "series": ["Si(OH)–CH₂SiH₃, with OH or CH₂SiH₃ on the centre, in which what changes is the number of CH₂SiH₃ groups on the centre", "Si(CH₂SiH₃)₂(OH)–CH₂SiH₃ with each etchant"], "structures_ang": {"the separate cluster": ["O -0.189 2.246 0.253", "Si -0.219 0.607 -0.087", "C 0.137 0.495 -1.913", "Si 1.801 1.100 -2.511", "C 1.088 -0.270 0.922", "Si 1.288 -2.107 0.639", "C -1.911 -0.087 0.301", "Si -2.446 -0.092 2.092", "H -0.343 2.523 1.168", "H 0.032 -0.563 -2.215", "H -0.650 1.054 -2.450", "H 1.996 2.541 -2.203", "H 2.907 0.342 -1.869", "H 1.934 0.930 -3.983", "H 0.870 -0.115 1.994", "H 2.064 0.210 0.727", "H 0.027 -2.834 0.941", "H 1.649 -2.390 -0.776", "H 2.359 -2.673 1.503", "H -1.952 -1.128 -0.069", "H -2.654 0.486 -0.283", "H -3.862 -0.523 2.236", "H -1.604 -1.017 2.895", "H -2.323 1.266 2.688"], "the reactants' complex": ["O -0.069 0.546 -0.452", "Si 0.690 -0.612 0.492", "C 2.062 -1.402 -0.499", "Si 1.625 -1.931 -2.238", "C -0.639 -1.849 0.909", "Si -2.157 -1.218 1.800", "C 1.377 0.205 2.024", "Si 2.099 -0.914 3.335", "F -0.503 3.988 -1.740", "F 1.208 2.474 -1.692", "O -2.188 0.046 -2.112", "O -1.673 2.743 0.457", "O -2.329 2.606 -3.285", "H 0.481 1.230 -0.914", "H 2.426 -2.286 0.056", "H 2.909 -0.695 -0.559", "H 2.755 -2.657 -2.879", "H 1.303 -0.756 -3.088", "H 0.447 -2.838 -2.247", "H -0.183 -2.639 1.532", "H -0.971 -2.337 -0.024", "H -2.934 -0.288 0.940", "H -3.057 -2.340 2.180", "H -1.789 -0.493 3.044", "H 0.577 0.805 2.493", "H 2.164 0.914 1.706", "H 1.061 -1.825 3.883", "H 3.194 -1.754 2.780", "H 2.659 -0.129 4.468", "H 0.385 3.239 -1.728", "H -2.948 -0.066 -1.521", "H -1.423 0.181 -1.502", "H -1.212 1.898 0.285", "H -1.346 3.313 -0.268", "H -2.305 1.710 -2.882", "H -1.695 3.130 -2.752"], "saddle 1": ["O -0.209 1.572 -2.597", "Si -0.274 0.596 -1.144", "C -1.086 -0.903 -1.901", "Si -1.764 -2.275 -0.832", "C 1.549 0.571 -0.720", "Si 2.568 -0.701 -1.630", "C -1.394 1.623 -0.052", "Si -0.597 3.094 0.772", "F -0.260 -0.904 0.847", "F -2.099 2.039 -4.057", "O -0.512 0.013 3.210", "O 1.705 -2.444 1.647", "O 1.242 -1.724 4.385", "H 0.369 2.349 -2.567", "H -1.927 -0.522 -2.510", "H -0.387 -1.355 -2.628", "H -0.751 -3.218 -0.304", "H -2.695 -1.824 0.231", "H -2.617 -3.121 -1.734", "H 1.972 1.562 -0.967", "H 1.683 0.411 0.359", "H 2.070 -2.081 -1.401", "H 3.993 -0.658 -1.203", "H 2.536 -0.454 -3.097", "H -2.210 1.999 -0.695", "H -1.848 0.994 0.727", "H 0.380 2.666 1.810", "H -1.605 3.962 1.440", "H 0.136 3.935 -0.213", "H -1.323 1.844 -3.448", "H -0.123 0.900 3.216", "H -0.432 -0.303 2.256", "H 0.976 -1.877 1.279", "H 1.634 -2.304 2.613", "H 0.724 -2.382 4.872", "H 0.574 -1.079 4.035"], "intermediate 1": ["O -0.285 1.458 -2.564", "Si -0.201 0.494 -0.966", "C -1.089 -0.949 -1.797", "Si -1.607 -2.395 -0.744", "C 1.687 0.623 -0.944", "Si 2.558 -0.739 -1.874", "C -1.251 1.735 -0.006", "Si -0.272 3.050 0.879", "F -0.046 -0.533 0.632", "F -2.329 1.955 -3.651", "O -1.194 -0.397 3.029", "O 2.009 -1.884 1.810", "O 0.823 -1.679 4.379", "H 0.251 2.265 -2.565", "H -1.991 -0.545 -2.292", "H -0.459 -1.327 -2.622", "H -0.464 -3.178 -0.213", "H -2.486 -1.999 0.387", "H -2.410 -3.352 -1.566", "H 2.015 1.575 -1.395", "H 2.057 0.604 0.092", "H 2.170 -2.085 -1.377", "H 4.039 -0.630 -1.748", "H 2.237 -0.693 -3.327", "H -1.943 2.245 -0.696", "H -1.860 1.211 0.748", "H 0.638 2.464 1.899", "H -1.157 4.019 1.584", "H 0.564 3.833 -0.072", "H -1.411 1.731 -3.149", "H -1.282 0.535 3.277", "H -0.814 -0.386 2.118", "H 1.307 -1.408 1.318", "H 1.682 -1.883 2.735", "H 0.469 -2.517 4.711", "H 0.048 -1.218 3.971"], "saddle 2": ["O -0.265 -0.493 0.455", "Si 0.231 0.247 -0.973", "C 1.888 1.102 -0.937", "Si 2.181 2.378 -2.270", "C -1.077 0.860 -2.152", "Si -2.774 0.107 -1.937", "C -0.647 2.213 0.655", "Si 0.053 2.603 2.289", "F 0.647 -1.171 -1.763", "F 0.220 -5.518 3.336", "O 1.774 -1.750 1.810", "O 0.549 -4.145 1.369", "O -1.691 -2.819 0.579", "H -0.541 0.387 0.890", "H 2.042 1.591 0.037", "H 2.668 0.327 -1.043", "H 1.227 3.511 -2.157", "H 2.022 1.784 -3.625", "H 3.558 2.935 -2.181", "H -1.182 1.953 -2.081", "H -0.739 0.623 -3.178", "H -3.707 0.599 -2.987", "H -2.719 -1.376 -2.046", "H -3.360 0.445 -0.615", "H -0.218 2.881 -0.112", "H -1.746 2.325 0.629", "H 1.535 2.377 2.317", "H -0.506 1.716 3.362", "H -0.094 3.987 2.871", "H 1.765 -1.470 2.738", "H 1.081 -3.336 1.585", "H 1.050 -1.233 1.378", "H 0.351 -4.931 2.517", "H -0.312 -3.772 1.043", "H -1.239 -1.941 0.511", "H -2.026 -2.995 -0.314"], "the products' complex": ["O 0.314 -0.914 0.452", "Si 0.649 -1.575 -1.000", "C -0.924 -1.835 -1.938", "Si -2.401 -2.488 -0.987", "C 1.961 -0.639 -1.915", "Si 1.546 1.082 -2.534", "C -2.012 1.890 -0.543", "Si -1.320 2.283 1.148", "F 1.271 -3.069 -0.725", "F 2.107 -0.051 1.949", "O 3.186 2.060 0.866", "O -1.025 -1.830 2.764", "O 0.742 -0.117 4.160", "H 1.064 -0.549 1.040", "H -0.711 -2.524 -2.774", "H -1.222 -0.873 -2.393", "H -2.056 -3.729 -0.245", "H -3.519 -2.806 -1.915", "H -2.888 -1.483 -0.010", "H 2.846 -0.561 -1.258", "H 2.266 -1.242 -2.790", "H 1.127 1.974 -1.426", "H 0.441 1.029 -3.526", "H 2.730 1.691 -3.195", "H -3.109 1.787 -0.498", "H -1.768 2.692 -1.258", "H 0.156 2.441 1.110", "H -1.650 1.221 2.132", "H -1.893 3.560 1.658", "H -1.593 0.949 -0.925", "H 2.444 2.512 0.438", "H 2.774 1.257 1.284", "H -0.489 -1.264 3.363", "H -0.668 -1.599 1.881", "H 1.296 -0.035 3.334", "H 0.330 0.752 4.274"], "saddle 3": ["O 0.775 1.157 0.279", "Si 0.546 -0.076 -0.752", "C 0.792 0.530 -2.494", "Si 0.085 2.212 -2.914", "C 1.541 -1.598 -0.388", "Si 3.406 -1.453 -0.489", "C -1.371 -0.575 -0.741", "Si -3.079 -1.236 -0.173", "F 2.030 1.172 2.331", "F -0.938 -1.131 1.723", "O -1.986 0.864 3.182", "O -1.409 2.680 1.095", "O 1.324 -1.160 3.286", "H 1.332 1.130 1.183", "H 0.387 -0.217 -3.199", "H 1.882 0.578 -2.674", "H 0.810 3.288 -2.191", "H -1.353 2.295 -2.546", "H 0.198 2.481 -4.372", "H 1.228 -2.378 -1.107", "H 1.282 -1.964 0.618", "H 3.920 -0.418 0.442", "H 4.044 -2.749 -0.138", "H 3.835 -1.089 -1.865", "H -1.715 0.412 -1.095", "H -1.245 -1.264 -1.596", "H -3.623 -0.387 0.905", "H -2.960 -2.646 0.254", "H -3.958 -1.152 -1.363", "H -1.071 -0.847 0.514", "H -2.932 0.676 3.272", "H -1.624 0.093 2.686", "H -1.691 2.121 1.852", "H -0.629 2.198 0.742", "H 0.511 -1.274 2.754", "H 1.656 -0.276 2.979"], "intermediate 2": ["O -0.537 0.007 -0.201", "Si 0.662 1.002 -0.283", "C 1.778 0.997 -1.749", "Si 2.562 -0.625 -2.279", "C 0.597 2.576 0.667", "Si -0.390 3.975 -0.121", "C 1.543 -2.465 1.404", "Si 2.006 -0.776 2.000", "F -4.284 -1.235 0.765", "F -3.592 -3.099 -0.379", "O -1.099 -2.393 -1.393", "O -3.167 0.678 -0.865", "O -1.931 -0.685 2.082", "H -1.399 -0.416 1.297", "H 2.573 1.743 -1.578", "H 1.163 1.369 -2.592", "H 1.524 -1.626 -2.621", "H 3.423 -0.403 -3.467", "H 3.402 -1.166 -1.181", "H 0.165 2.373 1.661", "H 1.631 2.938 0.809", "H 0.138 4.276 -1.476", "H -1.819 3.598 -0.242", "H -0.281 5.195 0.717", "H 0.522 -2.467 0.995", "H 2.242 -2.807 0.625", "H 1.967 0.195 0.816", "H 3.409 -0.645 2.458", "H 1.069 -0.184 2.977", "H -3.647 0.034 -0.302", "H -1.971 -2.638 -1.024", "H -0.875 -1.529 -0.972", "H -3.938 -2.230 0.165", "H -2.222 0.496 -0.663", "H -2.811 -0.888 1.701", "H 1.586 -3.172 2.249"], "held point 1": ["O 0.485 0.784 -0.680", "Si 0.076 -0.316 0.337", "C 1.274 -1.620 0.855", "Si 1.416 -2.047 2.677", "C -1.696 -0.693 0.680", "Si -2.895 0.747 0.720", "C 0.208 3.423 1.704", "Si 0.983 1.907 2.436", "F -0.568 -2.460 -2.057", "F -2.152 -1.154 -3.065", "O 1.421 0.286 -4.418", "O -0.804 1.223 -2.991", "O 1.926 -1.957 -2.784", "H 0.804 4.309 1.978", "H 0.952 -2.537 0.328", "H 2.274 -1.353 0.471", "H 2.283 -3.237 2.858", "H 0.078 -2.338 3.251", "H 2.010 -0.913 3.431", "H -2.008 -1.386 -0.123", "H -1.764 -1.254 1.628", "H -2.550 1.674 1.827", "H -2.864 1.502 -0.556", "H -4.278 0.252 0.941", "H -0.816 3.558 2.085", "H 0.174 3.348 0.606", "H 2.356 1.635 1.957", "H 0.178 0.683 2.024", "H 0.932 1.867 3.916", "H 2.398 -1.698 -1.978", "H 0.630 0.669 -3.972", "H 1.650 -0.489 -3.858", "H -0.359 1.113 -2.109", "H -1.370 0.425 -3.063", "H -1.389 -1.792 -2.574", "H 1.005 -2.162 -2.483"]}, "run_times": ["search by a learned potential (OrbMol-v2) plus a model of solvation (36 atoms): 922 s on 32 vCPUs (AMD EPYC).", "convergence of saddles, with the descents to their ends, by B3LYP-D4 in C-PCM water, in PySCF, 7 runs (36 atoms): 744 to 2,039 s each on 16 vCPUs (AMD EPYC, Intel Xeon).", "relaxation of the lowest candidates by B3LYP-D4 in C-PCM water, in PySCF, 4 runs (36 atoms): 358 to 1,246 s each on 16 vCPUs (AMD EPYC, Intel Xeon).", "vibrations by B3LYP-D4 in C-PCM water, in PySCF, 8 runs (36 atoms): 989 to 1,594 s each on 32 vCPUs (AMD EPYC, Intel Xeon).", "def2-TZVPD single points in PySCF, in four functionals in SMD water, and in ωB97M-V also in C-PCM and a vacuum, 9 runs (36 atoms): 793 to 1,337 s each on 8 vCPUs (AMD EPYC, Intel Xeon).", "search by a learned potential (OrbMol-v2) plus a model of solvation, 3 runs (12 to 24 atoms): 43 to 333 s each on 16 vCPUs (AMD EPYC).", "relaxation of the lowest candidates by B3LYP-D4 in C-PCM water, in PySCF, 2 runs (18 to 24 atoms): 189 to 377 s each on 8 vCPUs (AMD EPYC, Intel Xeon).", "vibrations by B3LYP-D4 in C-PCM water, in PySCF, 2 runs (18 to 24 atoms): 247 to 740 s each on 16 vCPUs (AMD EPYC).", "relaxation of the lowest candidates by B3LYP-D4 in C-PCM water, in PySCF, 3 runs (2 to 12 atoms): 12 to 105 s each on 4 vCPUs (AMD EPYC, Intel Xeon).", "vibrations by B3LYP-D4 in C-PCM water, in PySCF, 3 runs (2 to 12 atoms): 7 to 189 s each on 4 vCPUs (AMD EPYC, Intel Xeon).", "search by a learned potential (OrbMol-v2) plus a model of solvation, 2 runs (2 to 8 atoms): 11 to 21 s each on 4 vCPUs (AMD EPYC, Intel Xeon).", "def2-TZVPD single points in PySCF, in four functionals in SMD water, and in ωB97M-V also in C-PCM and a vacuum, 5 runs (2 to 24 atoms): 11 to 448 s each on 4 vCPUs (AMD EPYC, Intel Xeon)."]}